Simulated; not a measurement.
{"formula": "Rb2Pu2ZrTe6", "space_group": "C2/m", "property": "refractive index and optical absorption", "method": {"name": "r²SCAN+rVV10 by independent particles, moved to HSE06's gap, without excitons, local fields, phonons or spin–orbit coupling", "program": "dft", "known_error": "We have no test on magnets, and in our tests on 54 other crystals with direct gaps over 1.2 eV, it missed the refractive index measured below the gap by 3% on average."}, "notes": ["Spin–orbit coupling, which is left out, splits a partly filled f shell, and may change the gap and this spectrum markedly.", "The onsets share the error of HSE06's gap. We have no test on such magnets, and in our tests on four magnetic dioxides of actinides HSE06 missed the measured gap by 0.3 eV on average.", "The remaining notes are on the crystal's structure and ground state.", "A partly filled 5f shell has several states in r²SCAN, and a calculation can end in one that is up to 0.1 eV per atom above the lowest, with another gap and another ranking of the magnetic orders.", "With moments on an open 5f shell, the gap in r²SCAN+rVV10 was typically one to two thirds of HSE06's in our tests, both without spin–orbit coupling, which may narrow them.", "r²SCAN+rVV10 can choose the wrong magnetic order, or give one to a crystal that really has none."], "caution": "Some of these results are doubtful; see the notes after them.", "structure": {"cell": {"a": 7.712, "b": 13.152, "c": 8.944, "beta": 107.36}, "sites": [["Rb", "4g", 0, 0.1726, 0], ["Pu", "4h", 0, 0.3321, 0.5], ["Zr", "2c", 0, 0, 0.5], ["Te", "4i", 0.2457, 0, 0.3025], ["Te", "8j", 0.2287, 0.1554, 0.7003]], "relaxed_in": "r²SCAN+rVV10", "starting_structure": "a calculated one from the Alexandria database"}, "values": {"refractive_index_at_long_wavelengths": 2.64, "electronic_permittivity": 6.95, "refractive_index_at_589_nm": 3.35, "refractive_index_at_589_nm_by_polarisation": {"nearly perpendicular to the ab plane": 2.59, "at 8° from a": 3.61, "nearly perpendicular to the ac plane": 3.74}, "birefringence_at_long_wavelengths": 0.435, "birefringence_at_589_nm": 1.153, "abbe_number": null, "onset_of_direct_absorption_at_1_per_μm_eV": 1.78, "onset_above_band_gap_eV": 0.44, "onset_of_direct_absorption_at_10_per_μm_eV": 2.21, "direct_absorption_at_589_nm_per_μm": 4.2, "efficiency_of_an_ideal_solar_cell_0.5_μm_thick_by_direct_absorption_percent": 20.4}, "ground_state": {"method": "r²SCAN+rVV10", "program": "dft", "energy_above_hull_meV_per_atom": 30, "magnetic_order": "antiferromagnetic"}, "notes_on_the_results": {"notes": ["Every transition is moved up by 0.86 eV, which makes the least direct gap 1.47 eV, as in HSE06. The band gap in HSE06 is 1.34 eV, and without phonons nothing is absorbed between the two.", "The transition across r²SCAN+rVV10's least direct gap is forbidden or nearly so: its Kane energy 2|p|²/m is under 0.01 eV. The first transition at that point whose mean Kane energy is 1 eV or more lies 1.27 eV higher.", "Direct absorption that is under 1 per μm, but can still matter in a thick piece, begins at the least direct gap of 1.47 eV.", "Some polarisation reaches 1 per μm at 1.72 eV, and at 2.19 eV all of them do, a spread of 0.47 eV. The first polarisation lies at 28° from a and the last nearly perpendicular to the ab plane, 87° apart.", "Up to 8 eV, the mean ε₂, smoothed by 0.1 eV, has peaks of 7.4 at 2.8 eV and 6.8 at 6.6 eV.", "Light of 589 nm lies above the direct gap, so the index there is the real part of a complex one, which we haven't tested and which can change fast with the wavelength. The mean index doesn't rise from 656 nm to 486, where it is 3.11 and 3.00, so it has no Abbe number.", "Sunlight (AM1.5G) offers 35.1 mA/cm² above the band gap of 1.34 eV, of which a film 500 nm thick on a mirror, with no reflection at its front, absorbs 21.6 by direct transitions. With only the radiative loss of a perfect absorber with that gap, a film's efficiency would be 20.4%. That is as uncertain as the absorption near the edge.", "The shift exceeds the gap that it corrects, so the strength of the absorption near the edge is uncertain. Where that absorption is strong, the index is uncertain too, even at long wavelengths. In a magnet one shift for all transitions is crude, and those within an ion's own shell, which colour many such crystals, are missing. Its magnetic order, with its orbitals, has less symmetry than the given structure, and so adds to any difference between polarisations. Domains, or warmth, would average that part out. With Pu, spin–orbit coupling could lower the edge by anything from almost nothing to about 1.2 eV, and no value from this spectrum is corrected for that. If p, d or f levels of Pu and Te form a band edge, spin–orbit coupling mixes them, which can brighten a weak or forbidden transition, though not one that parity forbids, and can shrink the spread between polarisations. r²SCAN+rVV10 misplaces the f levels of Pu, so the transitions from or to them are unreliable.", "The remaining notes are on the crystal's structure and ground state.", "The ground state's moments on plutonium are the spins alone, without the orbital moments that spin–orbit coupling brings. The real moments on plutonium, and their order, may be quite different, or they may vanish.", "In its magnetic order, a distortion strains the crystal by up to 0.4%, which is averaged out in the structure that is given.", "The ground state's band edges weren't searched for again with spin–orbit coupling, so its gap with that may be too wide."]}, "run_times": {"this_property": ["HSE06 single point with band energies, 2 runs (22 atoms, 8 k-points, bands at 5 k-points, spin-polarised): 91 min to 1.9 h each on 32 vCPUs (Intel Xeon).", "PBEsol+U single point, 2 runs (22 atoms, 4 k-points, spin-polarised): 38 s to 9.8 min each on 4 vCPUs (Intel Xeon).", "PBEsol+U search for the lowest filling of the orbitals (22 atoms, 4 k-points, spin-polarised, light settings): 12 min on 4 vCPUs (Intel Xeon).", "r²SCAN+rVV10 single point with independent-particle optics, with its SCF unconverged, 3 runs (22 atoms, 72 k-points, spin-polarised): from 24 min (1 k-point for the optics, 97 empty bands) to 64 min (202 empty bands) on 16 vCPUs (Intel Xeon), summing to 2.0 h.", "r²SCAN+rVV10 single point with independent-particle optics, 2 runs (22 atoms, 72 k-points, spin-polarised): 41 min (1 k-point for the optics, 97 empty bands) and 2.1 h (202 empty bands, k·p interpolation between the k-points) on 32 vCPUs (Intel Xeon).", "Together these used 234 vCPU-hours."]}}